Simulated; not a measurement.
{"formula": "Ba2MgAg4Sn3", "space_group": "P-4m2", "property": "relaxed structure and formation energy", "method": {"name": "r²SCAN", "program": "dft", "known_error": "On alloys and other crystals with few anions or none in our tests, it missed measured formation enthalpies by 0.05 eV per atom and volumes by 1.5% on average. Its competing phases and elements may have used any of our builds. Put on one zero, their energies agreed within 0.13 meV per atom in nine of ten, but about one magnetic run in fifty ended in another state."}, "notes": ["A learned potential took the relaxation's first steps, and DFT finished it. No distortion of lower symmetry was looked for, except any that an order of spins or orbitals brings, so the crystal may be unstable against one.", "The values with spin–orbit coupling rest on a further run, with no atom moved. All the others leave it out.", "The hull is built from a list of measured and predicted phases of these elements, in the same method. Most of those were relaxed by a learned potential and then loosely by DFT, which in a few left the potential's cell as it was.", "In our tests the cohesive energies of 22 transition metals missed by 0.4 eV per atom on average, and a compound carries its elements' errors in proportion.", "The states at the Fermi level are averaged over about 0.1 eV.", "A label such as Ag1 counts that element's sites, in the structure's order.", "The formation energy is relative to bcc Ba, hcp Mg, fcc Ag and grey Sn.", "Our list of phases has no other structure of this formula, so none was compared.", "r²SCAN puts grey tin, the reference for Sn, about 0.1 eV per atom too far below white tin, the metal (against the real difference in Mehl et al., arXiv:2010.07168). So a metal's formation energy can be about 0.1 eV too high for each Sn atom, as our fit to measured intermetallics also finds, with a wide scatter. That changes its energy above the hull only where elemental Sn is a competing phase."], "values": {"formation_energy_eV_per_atom": -0.398, "energy_above_hull_meV_per_atom": 51, "cohesive_energy_eV_per_atom": 3.1, "band_gap_eV": 0.0, "states_at_fermi_level_per_eV_per_atom": 0.4, "unenhanced_sommerfeld_coefficient_mJ_per_K2_per_mol_of_atoms": 0.94, "density_g_per_cm3": 6.79, "volume_Å3_per_atom": 26.58, "magnetic_order": "none", "formation_energy_with_spin_orbit_eV_per_atom": -0.399, "band_gap_with_spin_orbit_eV": 0.0, "states_at_fermi_level_with_spin_orbit_per_eV_per_atom": 0.4, "dimensions_of_bonding": 3, "is_polar": false, "nearest_neighbours_Å": {"Ag–Sn": 2.79, "Mg–Ag": 2.82, "Ba–Sn": 3.64}, "neighbours": {"Ba": "6 Sn (4 at 3.64 and 2 at 3.83 Å), 8 Ag (4 at 3.65 and 4 at 3.73 Å) and 2 Mg at 3.83 Å [1 more Sn at 4.22 Å]", "Mg": "4 Ag at 2.82 Å, 4 Sn at 3.41 Å and 4 Ba at 3.83 Å [distorted cuboctahedron]", "Ag1 and Ag2": "4 Sn at 2.82 Å, 4 Ag at 3.41 Å and 4 Ba at 3.65 Å", "Ag3": "3 Sn (1 at 2.79 and 2 at 2.82 Å), 2 Mg at 2.82 Å and 4 Ba at 3.73 Å", "Sn1": "4 Ag at 2.82 Å, 4 Mg at 3.41 Å and 4 Ba at 3.83 Å [distorted cuboctahedron]", "Sn2": "5 Ag (1 at 2.79 and 4 at 2.82 Å) and 4 Ba at 3.64 Å [1 more Ba at 4.22 Å]"}, "lowest_mixture_of_other_formulas": [{"formula": "Ba2AgSn3", "space_group": "Fddd", "share_of_atoms": 0.6, "formation_energy_eV_per_atom": -0.662, "structure_is_by_analogy": true}, {"formula": "MgAg3", "space_group": "Cmcm", "share_of_atoms": 0.4, "formation_energy_eV_per_atom": -0.13, "structure_is_by_analogy": true}], "energy_above_that_mixture_meV_per_atom": 51}, "structure": {"cell": {"a": 4.816, "c": 11.458}, "sites": [["Ba", "2g", 0, 0.5, 0.2601], ["Mg", "1a", 0, 0, 0], ["Ag", "1c", 0.5, 0.5, 0.5], ["Ag", "1d", 0, 0, 0.5], ["Ag", "2g", 0, 0.5, 0.8719], ["Sn", "1b", 0.5, 0.5, 0], ["Sn", "2g", 0, 0.5, 0.6288]], "relaxed_in": "r²SCAN", "before_relaxation": {"source": "a calculated one from the Alexandria database", "space_group": "P-4m2", "cell": {"a": 4.873, "c": 11.435}, "sites": [["Ba", "2g", 0, 0.5, 0.2601], ["Mg", "1a", 0, 0, 0], ["Ag", "1c", 0.5, 0.5, 0.5], ["Ag", "1d", 0, 0, 0.5], ["Ag", "2g", 0, 0.5, 0.8727], ["Sn", "1b", 0.5, 0.5, 0], ["Sn", "2g", 0, 0.5, 0.6289]]}}, "notes_on_the_results": {"notes": ["No lower state came from starting with parallel spins."]}, "run_times": {"relaxation_and_ground_state": ["The learned potential PET-MAD, first guess at the structure, which DFT may not use (10 atoms): 16 s on 4 vCPUs (AMD EPYC).", "r²SCAN single point, 5 runs (10 atoms): from 15 s (150 k-points, light settings) to 28 s (150 k-points, spin-polarised, light settings) on 4 vCPUs (AMD EPYC), summing to 1.8 min.", "r²SCAN relaxation (10 atoms, 144 k-points, 5 steps): 14 s on 16 vCPUs (AMD EPYC).", "r²SCAN single point with band energies (10 atoms, 192 k-points, bands at 104 k-points): 21 s on 16 vCPUs (AMD EPYC).", "r²SCAN single point with density of states (10 atoms, 72 k-points, 576-point k-mesh for the density of states): 33 s on 4 vCPUs (AMD EPYC).", "r²SCAN+SOC single point with density of states (10 atoms, 72 k-points, 576-point k-mesh for the density of states): 32 s on 16 vCPUs (AMD EPYC).", "Together these used 28 vCPU-minutes."]}}